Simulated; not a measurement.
{"formula": "Sr3Fe3NbSi2O14", "space_group": "P321", "property": "refractive index and optical absorption", "method": {"name": "r²SCAN+U by independent particles, moved to HSE06's gap, without excitons, local fields, phonons or spin–orbit coupling", "program": "dft", "known_error": "We have no test on magnets, and in our tests on 54 other crystals with direct gaps over 1.2 eV, it missed the refractive index measured below the gap by 3% on average."}, "notes": ["In a magnet one shift for all transitions is crude, and those within an ion's own shell, which colour many such crystals, are missing. Its magnetic order, with its orbitals, has less symmetry than the given structure, and so adds to any difference between polarisations. Domains, or warmth, would average that part out.", "The onsets share the error of HSE06's gap. In our tests on 44 magnetic insulators of 3d metals, HSE06 missed the measured gap, mostly an edge of absorption, by 0.7 eV on average, and was usually too wide.", "The remaining notes are on the crystal's structure and ground state.", "In our tests on oxides, the gap in r²SCAN with a U missed measured ones by 0.5 eV on average, and was about as often too wide as too narrow.", "r²SCAN+U can choose the wrong magnetic order, or give one to a crystal that really has none."], "caution": "Some of these results are doubtful; see the notes after them.", "structure": {"cell": {"a": 8.321, "c": 5.141}, "sites": [["Sr", "3e", 0.4302, 0, 0], ["Fe", "3f", 0.752, 0, 0.5], ["Nb", "1a", 0, 0, 0], ["Si", "2d", "1/3", "2/3", 0.4606], ["O", "2d", "1/3", "2/3", 0.7718], ["O", "6g", 0.0841, 0.2187, 0.7688], ["O", "6g", 0.1669, 0.6923, 0.3289]], "relaxed_in": "r²SCAN+U (U = 2.5 eV on Fe)", "starting_structure": "a calculated one from the Materials Cloud three-dimensional crystals database, as copied in the data set Massive Atomic Diversity"}, "values": {"refractive_index_at_long_wavelengths": 1.88, "electronic_permittivity": 3.52, "refractive_index_at_589_nm": 1.92, "refractive_index_at_589_nm_by_polarisation": {"across c": 1.9, "along c": 1.97}, "birefringence_at_long_wavelengths": 0.063, "birefringence_at_589_nm": 0.072, "abbe_number": 27, "onset_of_direct_absorption_at_1_per_μm_eV": 4.35, "onset_above_band_gap_eV": 0.28, "onset_of_direct_absorption_at_10_per_μm_eV": 4.67, "direct_absorption_at_589_nm_per_μm": 0, "efficiency_of_an_ideal_solar_cell_0.5_μm_thick_by_direct_absorption_percent": 0.0}, "ground_state": {"method": "r²SCAN+U", "program": "dft", "energy_above_hull_meV_per_atom": 13, "magnetic_order": "ferrimagnetic", "kind_of_order_is_decided_in_this_method": false}, "notes_on_the_results": {"notes": ["Every transition is moved up by 1.13 eV, which makes the least direct gap 4.31 eV, as in HSE06. The band gap in HSE06 is 4.07 eV, and without a phonon or the flip of a spin nothing is absorbed between the two.", "The transition across r²SCAN+U's least direct gap, at L, is forbidden or nearly so: its Kane energy 2|p|²/m is under 0.01 eV. The first transition at that point whose mean Kane energy is 1 eV or more lies 1.65 eV higher.", "Some polarisation reaches 1 per μm at 4.32 eV, and at 4.46 eV all of them do, a spread of 0.14 eV. By axis, it is first reached at 4.34 eV across c and 4.46 eV along c.", "Up to 11 eV, the mean ε₂, smoothed, has a peak of 3.0 at 5.5 eV.", "The order of its spins splits polarisations that the given structure makes alike, so the spread of the onsets is unsure, and the birefringence may owe something to that order.", "The remaining notes are on the crystal's structure and ground state.", "The magnetic order is undecided, since most of the net moment is that of Fe spins, alone or in chains or layers, on which the other spins' couplings largely cancel, and no order was obtained that differs only in that these alternate.", "A non-collinear magnetic order, of which none was calculated, is likely to be lower."]}, "run_times": {"this_property": ["HSE06 single point with band energies (23 atoms, 30 k-points, bands at 2 k-points, spin-polarised): 3.6 min on 16 vCPUs (AMD EPYC).", "r²SCAN+U single point with independent-particle optics, 2 runs (23 atoms, 200 k-points, spin-polarised): 94 s (1 k-point for the optics, 71 empty bands) and 17 min (103 empty bands) on 16 vCPUs (AMD EPYC).", "Together these used 5.8 vCPU-hours."]}}